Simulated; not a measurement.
{"material": "amorphous Si₄₇N₂₅H₁₉C₉ at 2.020 g/cm³", "nominal_atomic_percent": {"C": 9.0, "H": 19.0, "N": 25.0, "Si": 47.0}, "how_its_cells_were_made": "Learned potentials (NEPs) cooled 6 melts of about 114 atoms (starting temperature 3300 to 3900 K) at 7.1 to 8.6 K/ps, at the stated density. Of several coolings of each, the amorphous one of lowest energy was annealed by the learned potential PET-MAD. The amorphous ones were 3 from NEP89 and 3 from the NEP fitted to PBEsol. VASP, in r²SCAN+rVV10 without spin, then relaxed each glass's atoms at 0 K. Springs hindered gas molecules from forming while it was hot. The density is an input. So fast a quench leaves far more dangling bonds than a real film has, and the composition may really crystallise or unmix.", "cell": "Number 5 of 6. One cell's values scatter about the glass's.", "atoms_in_the_cell": {"C": 10, "H": 22, "N": 28, "Si": 53}, "structure": {"method": "A learned potential's quench, last relaxed in r²SCAN+rVV10 by our DFT code.", "cubic_cell_side_angstrom": 11.848, "positions_angstrom": {"C": [[3.65, 1.24, 8.99], [10.78, 11.77, 2.3], [10.4, 10.02, 6.54], [3.83, 5.22, 7.21], [7.36, 6.14, 9.34], [5.67, 3.56, 9.1], [4.82, 2.63, 0.05], [2.87, 4.06, 9.97], [8.24, 10.87, 10.09], [0.05, 7.72, 7.72]], "H": [[3.29, 1.77, 3.75], [0.66, 6.97, 10.29], [2.92, 8.55, 4.26], [1.28, 0.9, 3.22], [1.7, 11.23, 9.91], [3.22, 11.13, 3.62], [5.61, 9.39, 5.61], [2.97, 4.5, 4.57], [1.29, 3.06, 2.56], [6.74, 6.7, 4.47], [8.29, 8.97, 5.12], [9.9, 7.98, 9.41], [7.26, 1.94, 5.67], [3.28, 6.87, 1.75], [2.69, 9.39, 9.23], [7.61, 10.98, 4.11], [11.51, 6.22, 5.33], [1.37, 10.61, 2.11], [10.47, 9.28, 3.78], [9.69, 0.43, 5.09], [10.81, 5.23, 1.2], [11.49, 10.11, 9.15]], "N": [[6.61, 5.14, 6.62], [0.97, 5.2, 8.34], [10.06, 1.34, 10.17], [5.4, 0.45, 4.48], [8.7, 7.45, 7.18], [6.54, 0.71, 8.46], [0.66, 10.72, 4.62], [8.89, 0.31, 0.69], [4.83, 2.59, 6.46], [11.18, 2.86, 8.17], [0.04, 0.75, 6.52], [9.22, 0.62, 7.69], [1.48, 10.32, 7.23], [11.61, 3.94, 10.71], [7.45, 10.07, 7.32], [2.04, 2.86, 7.25], [8.44, 3.18, 8.76], [3.02, 6.92, 9.25], [4.6, 10.45, 7.83], [5.74, 7.69, 7.6], [2.86, 0.52, 5.94], [8.92, 4.71, 11.28], [7.35, 1.78, 10.82], [5.23, 11.02, 10.5], [10.11, 5.44, 8.77], [10.61, 2.59, 0.75], [1.08, 1.76, 10.76], [3.23, 8.21, 6.92]], "Si": [[5.86, 2.03, 5.14], [8.71, 9.11, 6.53], [7.14, 6.61, 7.58], [2.65, 7.61, 5.39], [3.89, 1.23, 1.0], [9.69, 10.72, 1.28], [7.54, 1.92, 2.43], [11.45, 4.4, 8.92], [5.81, 9.42, 7.08], [11.79, 9.6, 7.79], [10.26, 0.06, 6.4], [2.34, 2.96, 1.51], [3.67, 0.48, 4.37], [6.42, 7.16, 0.77], [4.09, 7.0, 7.82], [11.34, 9.46, 4.98], [2.99, 9.67, 7.81], [6.98, 2.28, 9.2], [9.81, 1.37, 1.74], [6.69, 10.08, 10.81], [9.39, 9.43, 10.91], [6.11, 5.43, 4.91], [3.74, 5.54, 5.31], [6.09, 3.56, 3.39], [0.36, 7.44, 5.83], [6.59, 11.69, 3.27], [6.21, 9.85, 1.35], [1.81, 0.79, 9.48], [1.58, 3.41, 11.13], [10.12, 7.1, 8.22], [4.23, 6.21, 0.8], [4.44, 3.94, 1.51], [10.39, 4.25, 0.19], [3.41, 1.77, 7.09], [11.27, 2.09, 11.06], [4.99, 11.78, 8.95], [7.9, 11.43, 8.32], [6.67, 2.55, 0.35], [3.67, 5.76, 10.42], [9.72, 2.02, 8.6], [7.38, 7.8, 10.59], [8.68, 4.81, 9.53], [1.24, 6.83, 8.93], [5.96, 5.15, 10.11], [5.33, 4.09, 7.33], [8.62, 0.61, 10.93], [4.32, 10.93, 0.15], [4.25, 2.79, 10.05], [0.55, 11.47, 3.02], [2.42, 4.32, 8.11], [7.31, 4.86, 0.27], [1.32, 11.52, 6.0], [0.67, 1.85, 7.69]]}}, "density": {"method": "It's an input.", "g_per_cm3": 2.02}, "pressure": {"method": "The static pressure at that density, in r²SCAN+rVV10 by our DFT code.", "known_error": "It was within 1.5 GPa of VASP's in 19 films. It depends on the quench, and isn't a prediction of a deposited film's stress.", "gpa": -3.5}, "thermal_conductivity": {"method": "Calculated by the harmonic theory of Allen and Feldman, in r²SCAN+rVV10 without spin, by our plane-wave PAW DFT code. That relaxed the cell's atoms again at its volume, to 0.003 eV/Å, and found its force constants by perturbation theory, at 500 eV and the k-point (¼, ¼, ¼). They were interpolated to 4×4×4 wavevectors. The long-ranged forces of the Born charges are left out in this cell, and the levels there are smeared by 0.05 eV. A mode's diffusivity sums its couplings to the others by the heat flux, and we gave that sum's delta function a Gaussian's standard deviation of 1.6 meV, which is four spacings of the lower half of the modes. The modes have Bose–Einstein statistics, and the structure is frozen at every temperature. Anharmonicity, the long free paths of sound waves, any electrons' heat and a film's interfaces are left out.", "known_error": "It failed its check, and can read far too low. For 17 films of silicon nitride, silicon and carbon at room temperature, it gave a median 0.7 of the measured value, and 0.4 to 1.0 for eight in ten. It told them apart no better than one constant does. Hydrogenated silicon came out at a third of the measured value, and a bulk diamond-like carbon at under a tenth. Three carbon films read 0.8 to 1.5 at room temperature, and 0.4 to 0.9 at 100 K.", "cautions": ["Some of these results are doubtful; see the notes after them."], "at_300_k_w_per_m_k": 0.627, "along_x_y_and_z_at_300_k_w_per_m_k": [0.822, 0.71, 0.349], "by_temperature_w_per_m_k": {"100 K": 0.289, "150 K": 0.421, "200 K": 0.513, "250 K": 0.579, "300 K": 0.627, "400 K": 0.689, "500 K": 0.725, "600 K": 0.747}, "notes_on_the_results": {"cautions": ["In this cell, halving or doubling the Gaussian changes the value at 100 K by 11%.", "Its response to a field was very uneven, or off by over 10% by the program's estimate, so it was run again without the field."]}}, "notes_on_the_results": {"remarks": ["The cells that count have small voids, as 2% of their volume lies over 2.5 Å from any atom."]}, "run_times": ["r²SCAN+rVV10 relaxation, perturbation theory with a field and Allen–Feldman sums in our DFT code (113 atoms): 835 s on 16 vCPUs (AMD EPYC).", "r²SCAN+rVV10 relaxation, perturbation theory and Allen–Feldman sums in our DFT code (113 atoms): 734 s on 16 vCPUs (AMD EPYC)."]}